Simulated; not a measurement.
{"formula": "Rb6I3BrCl2", "space_group": "C2/m", "property": "orbital make-up of the electronic states", "method": {"name": "r²SCAN+rVV10, with Löwdin's projections of the states", "program": "our DFT code", "known_error": "In our tests on 61 crystals, our DFT code and VASP agreed within 0.05 eV on a centre and 1 point on a share nine times in ten, but another choice of orbitals often changes a share by 10 to 60% of itself, and typically moves a centre by 0.1 eV, or by 0.3 for an early metal's d and 0.7 for a metal's p."}, "notes": ["Our DFT code projects the states on free atoms' orbitals, made orthogonal by Löwdin's method, and our own script averages over energy, so counts and shares are approximate.", "A shell's centre is the mean energy of the middle 80% of its filled states, over all its element's atoms, and its marks are the means around their 10% and 90% points. Its count includes its share of the bonds, so a formally empty shell has one too.", "Energies are from the valence-band top, and states are counted down to −17 eV. A shell may have gaps between its marks, so its centre is a mean and needn't be a level. Weight in a distant band can pull a mark far out, and the centre too.", "The shares of the highest filled and the lowest empty state are means over any states that are degenerate with them. Those within 0.3 eV can differ, since a flatter band nearby can outweigh that state.", "These states are calculated without spin–orbit coupling, which would split Br 4p, I 5p and Rb 4p.", "The remaining notes are on the crystal's structure and ground state.", "The gap of a halide in r²SCAN+rVV10 is typically 25 to 35% too narrow, by our tests.", "With spin–orbit coupling a gap in r²SCAN+rVV10 is usually too narrow, so it needn't be nearer the real one than the gap without."], "caution": "Some of these results are doubtful; see the notes after them.", "structure": {"cell": {"a": 8.522, "b": 14.758, "c": 8.556, "beta": 109.4}, "sites": [["Rb", "4i", 0.2327, 0, 0.722], ["Rb", "8j", 0.2455, 0.3293, 0.7249], ["I", "2a", 0, 0, 0], ["I", "4g", 0, 0.3366, 0], ["Br", "2d", 0, 0.5, 0.5], ["Cl", "4h", 0, 0.1672, 0.5]], "relaxed_in": "r²SCAN+rVV10", "starting_structure": "a calculated one from the Alexandria database"}, "values": {"filled_shells": {"Rb 4p": {"electrons_per_atom": 6.0, "centre_eV": -9.41, "lower_mark_eV": -9.5, "upper_mark_eV": -9.3}, "I 5p": {"electrons_per_atom": 5.7, "centre_eV": -0.45, "lower_mark_eV": -0.8, "upper_mark_eV": -0.1}, "Br 4p": {"electrons_per_atom": 5.8, "centre_eV": -1.15, "lower_mark_eV": -1.3, "upper_mark_eV": -0.8}, "Cl 3p": {"electrons_per_atom": 5.8, "centre_eV": -1.49, "lower_mark_eV": -1.6, "upper_mark_eV": -1.3}}, "shares_within_0.3_eV_of_the_valence_band_top_percent": {"I 5p": 97, "Br 4p": 1, "the rest": 2}, "shares_within_0.3_eV_of_the_conduction_band_bottom_percent": {"I 5p": 1, "the rest": 98}, "shares_of_the_highest_filled_state_percent": {"I 5p": 97, "Br 4p": 1, "Cl 3p": 1, "the rest": 1}, "shares_of_the_lowest_empty_state_percent": {"the rest": 100}}, "ground_state": {"method": "r²SCAN+rVV10", "program": "our DFT code", "energy_above_hull_meV_per_atom": 14, "magnetic_order": "none"}, "notes_on_the_results": {"notes": ["The highest energy at which Rb 4p holds most of the states is −9.17 eV, and the next band begins 7.45 eV above that.", "The rest of the states lies in shells that aren't named, such as most elements' outer s, or in no orbital, as between the atoms. At the conduction-band bottom it is so large that the named shells are a poor description. Most metals' empty p shells aren't projected on, so their neighbours' counts and shares take in part of that weight."]}, "run_times": {"this_property": ["Our DFT code, r²SCAN+rVV10 single point with density of states (12 atoms, 48 k-points, 448-point k-mesh for the density of states): 23 s on 16 vCPUs (AMD EPYC)."]}}